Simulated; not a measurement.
{"what": "Modifying a surface, as before an etch: added O, on bare Ge(111), with adatoms and rest atoms (2×2)", "coverage": "18 O atoms in the cell, which is 10.8 per nm², or 3/2 for each (1×1) cell of the unreconstructed face", "series": "The coverage changes, through 1, 3, 6, 12, 18, 24 and 36 in the cell.", "method": "Plane-wave PAW DFT in our DFT code, with a smooth cutoff centred on 570 eV, a Γ-centred 3×3 mesh, a dipole correction, and Gaussian smearing of 0.02 eV, extrapolated to zero. Slabs and gases were relaxed in r²SCAN+rVV10. RPBE, rev-vdW-DF2 and HSE06 are single points on the r²SCAN+rVV10 structures and lattice, and of those only rev-vdW-DF2 has dispersion. The cell keeps the untreated lattice, so a modified layer can be strained. Energies have no zero-point, thermal or spin–orbit terms, and none is a barrier. Each slab's energy had a search for lower electronic states, spin-polarised ones included (a lighter one in HSE06). Each gas is the lowest of a few shapes, in each functional's own lowest spin, which needn't be the measured ground state.", "starting_surface": "Ge₇₅H₁₂, over 166.3 Å². The slab was cut from the bulk crystal, with 3 bilayers, adatoms on T4 sites and an H-capped back. The lowest bilayer and its H are held. The (2×2) pattern is a model of the real face's larger c(2×8) reconstruction.", "search": "Basin hopping with short anneals, on the learned potentials PET-MAD-XS and PET-MAD-S (1.6), which have no spin, tried 24,129 structures, with the added atoms on the surface, in its bonds and beneath it. From the lowest, 400 more were tried on another learned potential. The lowest structures at a neighbouring coverage (after a further search) were also tried here, first on a learned potential. The structure shown was missed by this coverage's own search, and found by a further search from a neighbouring coverage's lowest. The surface's own atoms could move, but none was added or lost. A structure didn't count if a molecule had come off, if two like added atoms had bonded, if one lay among the held atoms, or if it stood over 6 Å above the starting top. DFT calculated 24 of them and relaxed 17, with PET-MAD-S choosing the optimiser's steps. The lowest in this cell needn't be the real surface's form, nor one that it can reach.", "known_errors": "This kind's check against measurements passed for structures, and missed for energies and levels. In r²SCAN+rVV10, 25 bond lengths of adatoms on metals, Si and Ge were off by a mean 1.3% (0.03 Å), and the commonest site was right in all 30 layers, though for I on Ni(100) the lowest structure was a rebuilt one, and not the measured overlayer. It overbound H, O, Cl and I on metals by a mean 12% of the bond to the free atom (0.41 eV in 14 cases, against a mark of 8%), and by 28% in the four with a halogen. On those 14, rev-vdW-DF2 erred by 12% and RPBE by 5%. They take the lowest calculated coverage, which can be below the measured one. In r²SCAN+rVV10, eight changes of a work function, ionisation energy or electron affinity were off by a mean 38% (0.51 eV, against a mark of 25%), and 11 of 12 measured signs were right. The largest error was 87% (2.6 eV), for O on diamond, where the search found a rebuilt layer that the real surface needn't have. No binding energy was checked on a semiconductor. Against nine measured enthalpies of reactions among main-group gases, the bare electronic energies were off by a mean 2% (0.16 eV) in r²SCAN+rVV10, 8% in RPBE, 5% in rev-vdW-DF2 and 2% in HSE06. Against four of tungsten's fluorides, which also lack spin–orbit coupling, r²SCAN+rVV10 overbound by a mean 7% (0.9 eV). Removal energies haven't been checked against measurements, and aren't etch rates. They can jump by several eV between coverages, with how well the hole heals. Of about 1,600 whose remaining atoms another calculation also reached, a fifth were over 10% lower with the rest in its lowest known form. RPBE's removal energies can be far below the others'. In one test each on Si, TiN and HfO₂, relaxing the slabs in RPBE at its own volume raised them by 1, 5 and 19% (up to 0.65 eV), which closed under a fifth of that difference. A second search, twice as hard and from another seed, ended over 0.05 eV a cell above or below the first in 3 of 78 plain overlayers, and in 33 of 76 rebuilt layers. Those 33 differed by a median 3% of the mean reaction energy (0.04 eV), and four by over 10%. On the same structures and one k-point, VASP differed from our DFT code by a mean 0.7% in both 173 reaction energies (0.01 eV) and 100 removal energies (0.03 eV). Lower structures can still have been missed. A rebuilt layer's shift of levels depends on the structure that its search ended in, which all the methods share. In 76 such layers a second search moved it by a mean 22% (0.24 eV) in r²SCAN+rVV10, and by up to 2 eV, with a change of sign. It moved 78 plain overlayers' shifts by a mean 4%, and seven of those by 0.05 to 0.5 eV.", "lowest_structure_in_r²SCAN+rVV10": "Back bonds broken in the cell: 27. Added atoms that lie beneath a neighbour: 10. Atoms other than H, N, O, S and halogens that lie over 1.2 Å from the starting places that they best match: 7 Ge (up to 4.4 Å; 4 lifted by over 1.5 Å, and at most 2.7). New bonds among the surface's own atoms: 2 Ge–Ge.", "reaction_energies_eV (negative is downhill)": [{"reaction": "1/2 O₂(g) → O(surface)", "mean_from_the_starting_surface": {"r²SCAN+rVV10": -2.75, "RPBE": -2.27, "rev-vdW-DF2": -2.63, "HSE06": -2.58}, "methods_on_its_sign": "they agree", "mean_from_12_to_18_in_the_cell": {"r²SCAN+rVV10": -2.79, "RPBE": -2.28, "rev-vdW-DF2": -2.65, "HSE06": -2.62}}, {"reaction": "O(g) → O(surface)", "mean_from_the_starting_surface": {"r²SCAN+rVV10": -5.58, "RPBE": -5.17, "rev-vdW-DF2": -5.71, "HSE06": -5.3}, "methods_on_its_sign": "they agree"}, {"reaction": "H₂O(g) → O(surface) + H₂(g)", "mean_from_the_starting_surface": {"r²SCAN+rVV10": -0.26, "RPBE": 0.09, "rev-vdW-DF2": -0.2, "HSE06": 0.03}, "methods_on_its_sign": "they disagree, though the two with dispersion agree"}], "taking_off_an_atom": {"about": "The energy to take one atom of the surface into the gas, alone or with ligands from within 5 Å. PET-MAD-S ranked up to 12 unlike atoms that have enough within that reach, mostly with only their own and the nearest others, and DFT relaxed what the easiest of those left behind. That had no further search, so each value is an upper bound on its reaction's energy in this cell. A lone atom was taken from a modified site. Bonds and moves are net changes, since a like atom can drop into the hole. Only these products were tried.", "from_this_surface": [{"leaves_as": "Ge(g)", "its_unpaired_electrons_in_r²SCAN+rVV10": 2, "energy_eV": {"r²SCAN+rVV10": 4.21, "RPBE": 3.53, "rev-vdW-DF2": 4.25, "HSE06": 3.81}, "methods_on_the_sign": "they agree", "bonds_cut": {"Ge–O": 2}, "net_bonds_gained_by_the_rest": {"Ge–O": 1}, "atoms_tried": 12, "largest_move_of_the_rest_Å": 4.89}, {"leaves_as": "GeO(g)", "its_unpaired_electrons_in_r²SCAN+rVV10": 0, "energy_eV": {"r²SCAN+rVV10": 2.87, "RPBE": 1.63, "rev-vdW-DF2": 2.38, "HSE06": 2.43}, "methods_on_the_sign": "they agree", "bonds_cut": {"Ge–O": 2}, "net_bonds_gained_by_the_rest": {"Ge–O": 1}, "its_ligands": "It had 1 of its 1 ligand already.", "atoms_tried": 12, "largest_move_of_the_rest_Å": 1.15}], "from_the_starting_surface": [{"leaves_as": "Ge(g)", "its_unpaired_electrons_in_r²SCAN+rVV10": 2, "energy_eV": {"r²SCAN+rVV10": 4.41, "RPBE": 3.93, "rev-vdW-DF2": 4.42, "HSE06": 4.14}, "methods_on_the_sign": "they agree", "bonds_cut": {"Ge–Ge": 4}, "atoms_tried": 5, "largest_move_of_the_rest_Å": 0.51}]}, "the_modified_layer": {"about": "All in r²SCAN+rVV10, as means over each group. For the surface's own atoms, two numbers are the values before and after the modification. Bonds are judged by distance. A back bond joins two of the starting surface's atoms, other than H and terminal groups, and counts as broken once it's 25% longer or another atom has gone into it. ICOHP (more negative for a stronger covalent bond, and not a bond energy) and the bond order ICOBI come from our DFT code's own, still provisional projection, and compare only between bonds of the same elements. Bader's charges are left out where their basins are in doubt. Löwdin's depend on the projection, and show only trends.", "added_atoms": [{"atoms": "8 O, bonded to 2 Ge", "height_over_those_Å": 0.52, "Bader_charge_e": -1.27, "Löwdin_charge_e": -0.73, "O–Ge": {"length_Å": 1.78, "range_Å": [1.73, 1.84], "ICOHP_eV": -7.41, "ICOBI": 0.81}}, {"atoms": "5 O, bonded to 3 Ge, with at least one of those over 0.6 Å above it", "height_over_those_Å": -0.08, "Bader_charge_e": -1.3, "Löwdin_charge_e": -0.7, "O–Ge": {"length_Å": 1.945, "range_Å": [1.82, 2.18], "ICOHP_eV": -5.03, "ICOBI": 0.58}}, {"atoms": "5 O, bonded to 2 Ge, with at least one of those over 0.6 Å above it", "height_over_those_Å": 0.34, "Bader_charge_e": -1.27, "Löwdin_charge_e": -0.74, "O–Ge": {"length_Å": 1.778, "range_Å": [1.75, 1.84], "ICOHP_eV": -7.4, "ICOBI": 0.8}}], "lowest_and_highest_added_atom_over_the_starting_top_Å": [-2.83, 2.15], "mean_distance_to_the_nearest_like_added_atom_Å": {"O": 2.69}, "the_surface's_atoms": [{"atoms": "3 Ge, bonded to 1 O of the added atoms", "rise_Å": -0.2, "Bader_charge_e": [-0.01, 0.68], "change_of_Löwdin_charge_e": 0.47, "back_bonds_an_atom": {"before": 4.0, "kept": 2.7, "broken": 1.3, "new": {"Ge": 0.3}}, "kept_back_bonds": {"to": "Ge", "length_Å": [2.486, 2.453], "ICOHP_eV": [-4.92, -5.18], "ICOBI": [0.853, 0.834]}}, {"atoms": "6 Ge, bonded to 2 O of the added atoms", "rise_Å": 0.34, "Bader_charge_e": [-0.02, 1.09], "change_of_Löwdin_charge_e": 0.75, "back_bonds_an_atom": {"before": 4.2, "kept": 1.8, "broken": 2.3}, "kept_back_bonds": {"to": "Ge", "length_Å": [2.498, 2.53], "ICOHP_eV": [-4.7, -4.76], "ICOBI": [0.833, 0.784]}}, {"atoms": "2 lifted Ge, bonded to 2 O of the added atoms", "rise_Å": 2.24, "Bader_charge_e": [0.08, 1.24], "change_of_Löwdin_charge_e": 0.74, "back_bonds_an_atom": {"before": 4.0, "kept": 0.0, "broken": 4.0}}, {"atoms": "4 Ge, bonded to 3 O of the added atoms", "rise_Å": 0.5, "Bader_charge_e": [-0.1, 1.67], "change_of_Löwdin_charge_e": 1.11, "back_bonds_an_atom": {"before": 4.2, "kept": 0.8, "broken": 3.5}, "kept_back_bonds": {"to": "Ge", "length_Å": [2.463, 2.455], "ICOHP_eV": [-5.07, -5.31], "ICOBI": [0.835, 0.808]}}, {"atoms": "2 lifted Ge, bonded to 3 O of the added atoms", "rise_Å": 1.59, "Bader_charge_e": [0.02, 1.59], "change_of_Löwdin_charge_e": 1.09, "back_bonds_an_atom": {"before": 3.5, "kept": 0.0, "broken": 3.5, "new": {"Ge": 0.5}}}, {"atoms": "1 Ge, bonded to 4 O of the added atoms", "rise_Å": 1.17, "Bader_charge_e": [0.14, 2.5], "change_of_Löwdin_charge_e": 1.5, "back_bonds_an_atom": {"before": 4.0, "kept": 0.0, "broken": 4.0}}], "broken_back_bonds_in_the_cell": 27}, "levels_eV": {"about": "The edges are the highest filled and lowest empty levels on the mesh, from the vacuum over the top face. The whole slab's are often states of its untreated back, so the upper half's take only levels with a third or more of their weight above about the starting slab's middle, and can jump by 1 eV or more as a level crosses that share. They are a thin slab's, which may be surface states, and aren't the bulk's ionisation energy or electron affinity.", "edges": {"r²SCAN+rVV10": {"before": {"whole_slab": [-4.66, -4.32], "upper_half": [-4.66, -4.32]}, "after": {"whole_slab": [-5.5, -4.61], "upper_half": [-5.51, -4.61]}}, "HSE06": {"before": {"whole_slab": [-4.73, -4.1], "upper_half": [-4.73, -4.1]}, "after": {"whole_slab": [-5.67, -4.39], "upper_half": [-5.86, -4.39]}}}, "rise_of_the_vacuum_level_over_the_held_atoms'_potential": {"r²SCAN+rVV10": 0.59, "RPBE": 0.57, "rev-vdW-DF2": 0.58, "HSE06": 0.68}}, "other_structures": {"others_that_r²SCAN+rVV10_relaxed_to_within_0.01_to_0.2_eV_a_cell": 3, "some_with_other_sites_or_bonds (which needn't be the next lowest)": [{"r²SCAN+rVV10_energy_above_this_one_eV_a_cell": 1.07, "added_atoms": "8 O bonded to 2 Ge, with at least one of those over 0.6 Å above it; 5 O bonded to 2 Ge; 3 O bonded to 3 Ge; 2 O bonded to 3 Ge, with at least one of those over 0.6 Å above it. Broken bonds of the surface's own: 33. New ones: 7."}]}, "structure": {"about": "Relaxed in r²SCAN+rVV10, in Cartesian Å, and without its 36 deepest atoms.", "cell": [[13.856, 0.0, 0.0], [-6.928, 12.0, 0.0], [0.0, 0.0, 30.0]], "added": ["O 1.33 10.73 14.35", "O -1.58 9.82 14.06", "O -4.44 9.37 13.92", "O -3.34 11.93 13.50", "O 9.66 0.92 12.98", "O -5.96 11.41 12.63", "O 0.54 8.78 12.53", "O -0.36 11.62 12.33", "O 2.04 5.03 11.92", "O 5.04 2.63 11.21", "O -0.24 1.43 11.19", "O -0.31 6.46 11.16", "O 8.43 2.79 11.15", "O 4.70 5.39 10.98", "O 11.06 2.56 10.90", "O -0.61 4.10 10.44", "O 7.04 4.74 10.40", "O 2.56 4.24 9.37"], "others": ["Ge 3.00 11.37 13.94", "Ge 7.67 9.73 13.70", "Ge -0.01 10.25 13.37", "Ge -3.07 10.19 13.16", "Ge 2.25 0.93 12.98", "Ge 0.30 4.85 12.27", "Ge 5.95 3.95 11.97", "Ge 10.21 5.96 11.48", "Ge 9.66 1.51 11.33", "Ge 3.60 9.92 11.30", "Ge 7.05 8.18 11.27", "Ge 0.37 8.15 10.89", "Ge -6.45 11.82 10.88", "Ge -3.35 9.83 10.74", "Ge -0.14 11.67 10.56", "Ge 2.95 5.55 10.50", "Ge 8.85 4.29 10.25", "Ge 9.22 7.86 10.15", "Ge 5.83 9.99 10.11", "Ge -1.23 2.42 10.11", "Ge -1.60 5.66 10.07", "Ge 6.05 6.27 10.05", "Ge 2.62 7.96 10.00", "Ge 2.86 0.07 9.98", "Ge 2.25 11.59 9.98", "Ge 5.11 1.39 9.97", "Ge -1.17 9.65 9.79", "Ge 9.16 3.98 7.75", "Ge 9.23 7.99 7.69", "Ge 5.81 10.03 7.66", "Ge -1.16 2.04 7.64", "Ge -1.17 6.01 7.64", "Ge 5.70 2.00 7.64", "Ge 2.31 12.00 7.60", "Ge 5.78 6.06 7.60", "Ge -4.58 11.97 7.59", "Ge 2.36 4.09 7.59", "Ge 2.34 8.02 7.58", "Ge -1.15 9.93 7.43", "Ge 1.19 2.02 6.87", "Ge 8.04 2.00 6.84", "Ge 11.48 4.02 6.83", "Ge 11.56 0.01 6.82", "Ge 8.10 6.00 6.81", "Ge -5.76 9.98 6.81", "Ge 1.14 6.04 6.80", "Ge 4.65 4.03 6.79", "Ge 4.64 8.05 6.78", "Ge 1.19 10.01 6.76", "Ge -2.36 7.96 6.76", "Ge -2.30 11.99 6.74"]}, "run_times": ["r²SCAN+rVV10 relaxation of the starting surface in our DFT code, with other functionals' single points (87 atoms): 3,707 s on 16 vCPUs (Intel Xeon Platinum 8375C).", "r²SCAN+rVV10 relaxations of a gas in our DFT code, with other functionals' single points, 6 runs (1 to 3 atoms): 29 to 800 s each on 8 vCPUs (AMD EPYC).", "relaxations with the treatment undone, on the learned potential PET-MAD-S (1.6): 28 s on 16 vCPUs (AMD EPYC 9755).", "r²SCAN+rVV10 relaxations of the surfaces that products leave behind, in our DFT code, with other functionals' single points (86 atoms): 8,936 s on 32 vCPUs (AMD EPYC 9755).", "HSE06 single points in our DFT code, from r²SCAN+rVV10's states, 2 runs (87 to 105 atoms): 128 to 218 s each on one H100.", "basin hopping on the learned potentials PET-MAD-XS and PET-MAD-S (1.6), 4 runs (105 atoms): 1,963 to 5,606 s each on 16 vCPUs (AMD EPYC, Intel Xeon).", "random changes to structures, with no calculation, 2 runs: 5 to 7 s each on 4 vCPUs (AMD EPYC, Intel Xeon).", "relaxations with a learned potential, and not DFT, 4 runs (105 atoms): 1 to 20 s each on one shared H100.", "r²SCAN+rVV10 relaxations of a coverage's candidates in our DFT code, with other functionals' single points, 2 runs (105 atoms): 3,884 to 10,711 s each on 32 vCPUs (AMD EPYC 9755, Intel Xeon 6975P-C).", "r²SCAN+rVV10 relaxations of the surfaces that products leave behind, in our DFT code, with other functionals' single points (103 atoms): 3,297 s on 60 vCPUs (Intel Xeon)."]}